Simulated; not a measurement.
{"series": "Core levels of the products of the adsorption of HCl on bare HfO₂", "what_changes": "its form and face", "about": "These values are gathered from the members' own records, and the series may have further members that aren't given here. A pair of members is compared in the methods that have both. The methods disagree on it if two put it in opposite orders, each by more than any stated margin, and it's otherwise too close to tell if one is within that margin. Signs are counted likewise. A percentage is null where the mean size is within the margin. Agreement between methods doesn't show that they're right.", "quantities": [{"quantity": "Cl 2p3/2 binding energy from the clean face's vacuum level, in eV", "methods_and_checks": ["Plane-wave PAW DFT in VASP 6.6.1, as the difference of total energies with and without a core hole, corrected on a surface for the hole's periodic images. Each functional takes the same structure, which r²SCAN+rVV10 in our DFT code relaxed, mostly from a learned potential's proposal. Each element's binding energies are tied to one measured line, so the functionals' agreement on their size shows little, and it's their changes between members that test them. The runs have a frozen core, and on our test molecules r²SCAN's 2p shifts of Al, Si, P and S were on average 6 to 7% larger than all-electron PySCF's, by up to 0.6 eV, and some metals' were off by as large a share or more. A small shift whose initial- and final-state parts nearly cancel can be off by a larger one. A member with unlike atoms of an element gives the sort that its note names. Unless the quantity names an element, that atom can be of another element from one member to the next, as the one that binds comes first. Outside metals each face has its own zero, its vacuum level, so a change of binding energy between faces includes that of their potentials, and spectra wouldn't show it as it stands. Members can differ in their site and coverage, and their own records have the known errors."], "members": [{"member": "bare monoclinic HfO₂(-111)", "note": "2p3/2 of Cl, bonded to Hf of the surface; its sort is unchecked against measurements", "r²SCAN": 203.41, "HSE06": 203.4, "PBEsol": 203.47}, {"member": "bare monoclinic HfO₂(001)", "note": "2p3/2 of Cl, bonded to Hf of the surface; its sort is unchecked against measurements", "r²SCAN": 204.44, "HSE06": 204.45, "PBEsol": 204.46}, {"member": "bare amorphous HfO₂", "note": "2p3/2 of Cl, bonded to Hf of the surface; its sort is unchecked against measurements", "r²SCAN": 203.6, "HSE06": 203.61, "PBEsol": 203.65}], "agreement": {"margin": 0.1, "all methods": {"on_each_member's_sign": {"agree": 3, "disagree": 0}, "on_each_pair's_order": {"agree": 3, "disagree": 0}}, "HSE06 against r²SCAN": {"on_each_member's_sign": {"agree": 3, "disagree": 0}, "on_each_pair's_order": {"agree": 3, "disagree": 0}, "mean_difference": 0.00333, "mean_absolute_difference_as_percent_of_the_mean_size": 0.0, "mean_absolute_difference_in_changes_between_members_as_percent_of_their_mean_size": 1.9}, "PBEsol against r²SCAN": {"on_each_member's_sign": {"agree": 3, "disagree": 0}, "on_each_pair's_order": {"agree": 3, "disagree": 0}, "mean_difference": 0.0433, "mean_absolute_difference_as_percent_of_the_mean_size": 0.0, "mean_absolute_difference_in_changes_between_members_as_percent_of_their_mean_size": 3.9}}}, {"quantity": "shift from free HCl's Cl bonded to H, in eV", "methods_and_checks": ["Plane-wave PAW DFT in VASP 6.6.1, as the difference of total energies with and without a core hole, corrected on a surface for the hole's periodic images. Each functional takes the same structure, which r²SCAN+rVV10 in our DFT code relaxed, mostly from a learned potential's proposal. Each element's binding energies are tied to one measured line, so the functionals' agreement on their size shows little, and it's their changes between members that test them. The runs have a frozen core, and on our test molecules r²SCAN's 2p shifts of Al, Si, P and S were on average 6 to 7% larger than all-electron PySCF's, by up to 0.6 eV, and some metals' were off by as large a share or more. A small shift whose initial- and final-state parts nearly cancel can be off by a larger one. A member with unlike atoms of an element gives the sort that its note names. Unless the quantity names an element, that atom can be of another element from one member to the next, as the one that binds comes first. Outside metals each face has its own zero, its vacuum level, so a change of binding energy between faces includes that of their potentials, and spectra wouldn't show it as it stands. Members can differ in their site and coverage, and their own records have the known errors."], "members": [{"member": "bare monoclinic HfO₂(-111)", "note": "2p3/2 of Cl, bonded to Hf of the surface; counted from free HCl's Cl bonded to H; its sort is unchecked against measurements", "r²SCAN": -3.98, "HSE06": -3.99, "PBEsol": -3.92}, {"member": "bare monoclinic HfO₂(001)", "note": "2p3/2 of Cl, bonded to Hf of the surface; counted from free HCl's Cl bonded to H; its sort is unchecked against measurements", "r²SCAN": -2.95, "HSE06": -2.94, "PBEsol": -2.93}, {"member": "bare amorphous HfO₂", "note": "2p3/2 of Cl, bonded to Hf of the surface; counted from free HCl's Cl bonded to H; its sort is unchecked against measurements", "r²SCAN": -3.79, "HSE06": -3.78, "PBEsol": -3.74}], "agreement": {"margin": 0.1, "all methods": {"on_each_member's_sign": {"agree": 3, "disagree": 0}, "on_each_pair's_order": {"agree": 3, "disagree": 0}}, "HSE06 against r²SCAN": {"on_each_member's_sign": {"agree": 3, "disagree": 0}, "on_each_pair's_order": {"agree": 3, "disagree": 0}, "mean_difference": 0.00333, "mean_absolute_difference_as_percent_of_the_mean_size": 0.3, "mean_absolute_difference_in_changes_between_members_as_percent_of_their_mean_size": 1.9}, "PBEsol against r²SCAN": {"on_each_member's_sign": {"agree": 3, "disagree": 0}, "on_each_pair's_order": {"agree": 3, "disagree": 0}, "mean_difference": 0.0433, "mean_absolute_difference_as_percent_of_the_mean_size": 1.2, "mean_absolute_difference_in_changes_between_members_as_percent_of_their_mean_size": 3.9}}}, {"quantity": "shift from the substrate's own line, of a surface atom that the species has changed, in eV", "methods_and_checks": ["Plane-wave PAW DFT in VASP 6.6.1, as the difference of total energies with and without a core hole, corrected on a surface for the hole's periodic images. Each functional takes the same structure, which r²SCAN+rVV10 in our DFT code relaxed, mostly from a learned potential's proposal. Each element's binding energies are tied to one measured line, so the functionals' agreement on their size shows little, and it's their changes between members that test them. The runs have a frozen core, and on our test molecules r²SCAN's 2p shifts of Al, Si, P and S were on average 6 to 7% larger than all-electron PySCF's, by up to 0.6 eV, and some metals' were off by as large a share or more. A small shift whose initial- and final-state parts nearly cancel can be off by a larger one. A member with unlike atoms of an element gives the sort that its note names. Unless the quantity names an element, that atom can be of another element from one member to the next, as the one that binds comes first. Outside metals each face has its own zero, its vacuum level, so a change of binding energy between faces includes that of their potentials, and spectra wouldn't show it as it stands. Members can differ in their site and coverage, and their own records have the known errors."], "members": [{"member": "bare monoclinic HfO₂(-111)", "note": "4f7/2 of surface Hf bonded to 6 O, and to Cl of the species; its sort is unchecked against measurements", "r²SCAN": 0.11, "HSE06": 0.12, "PBEsol": 0.1}, {"member": "bare monoclinic HfO₂(001)", "note": "4f7/2 of surface Hf bonded to 4 O, and to Cl of the species; its sort is unchecked against measurements", "r²SCAN": -0.04, "HSE06": -0.04, "PBEsol": -0.01}, {"member": "bare amorphous HfO₂", "note": "4f7/2 of surface Hf bonded to 5 O, and to Cl of the species; its sort is unchecked against measurements", "r²SCAN": 0.31, "HSE06": 0.31, "PBEsol": 0.28}], "agreement": {"margin": 0.1, "all methods": {"on_each_member's_sign": {"agree": 1, "disagree": 0, "too_close_to_tell": 2}, "on_each_pair's_order": {"agree": 3, "disagree": 0}}, "HSE06 against r²SCAN": {"on_each_member's_sign": {"agree": 2, "disagree": 0, "too_close_to_tell": 1}, "on_each_pair's_order": {"agree": 3, "disagree": 0}, "mean_difference": 0.00333, "mean_absolute_difference_as_percent_of_the_mean_size": 2.2, "mean_absolute_difference_in_changes_between_members_as_percent_of_their_mean_size": 2.9}, "PBEsol against r²SCAN": {"on_each_member's_sign": {"agree": 1, "disagree": 0, "too_close_to_tell": 2}, "on_each_pair's_order": {"agree": 3, "disagree": 0}, "mean_difference": -0.00333, "mean_absolute_difference_as_percent_of_the_mean_size": 15.2, "mean_absolute_difference_in_changes_between_members_as_percent_of_their_mean_size": 17.1}}}]}